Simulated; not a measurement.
{"film": "amorphous InGaZnO₄ of low density (5.53 g/cm³)", "defect": "one H in an oxygen vacancy", "method": "Plane-wave PAW DFT in VASP 6.6.1, with the potentials In_d, Ga_d_GW, Zn, O and H, at 450 eV, in a periodic amorphous cell of about 72 metal atoms, made self-consistent at the one k-point (¼, ¼, ¼). Each run begins with a rough one in PBEsol, which in a charged cell gives a BRMIX warning, as it starts from neutral atoms. Every run is a single point at a structure that r²SCAN relaxed in our DFT code, in a cell that a learned potential had quenched. A defect's structure is a minimum from a search about one site. It needn't be the lowest there, nor its charge the stable one. The cell has one defect for about 100 O, and a uniform background cancels any charge. Its O are matched to the perfect film's by the least movement, which also names any vacant site, and a distance from the defect is from the nearest of that site and its H. r²SCAN and LAK are meta-GGAs, and HSE06 is a screened hybrid. A shift is a core electron's binding energy, as XPS sees it, less its element's mean in the perfect cell. An initial-state shift has no hole, and is that of the depth of r²SCAN's 1s level, for the metals too. A shift with the hole comes from the cost in total energy of taking an electron from one atom's O 1s, In 3d, Ga 2p or Zn 2p shell and out of the cell, while the valence electrons relax, without spin, and the atoms and the other core electrons are held. That cost less the 1s level's depth is set against its mean over eight O, or two atoms of that metal, drawn at random from the perfect cell, and the difference is added to the initial-state shift. A defect's cell is aligned with the perfect one on the levels of the half of the atoms that lie furthest from the defect. The atoms described are any hydroxyl's O, the nearest metal to any H on metal and, where electrons are trapped, the nearby metal or pair of metals whose spheres gain most s electrons in r²SCAN. Beside an H, those must also match the metals that hold the electrons in our DFT code. If that leaves no O or no metal, the most changed one is added, which is that within 4 Å whose 1s level the defect moves most, up or down. In, Ga and Zn count as bonded to O within 2.65, 2.35 and 2.5 Å, and to H within 2.45, 2.2 and 2.25, and H to O within 1.3.", "film's_making": "The film is modelled by 8 cubic, periodic and stoichiometric cells of 168 atoms, with no surface and no hydrogen of their own. A learned potential cooled each from a melt, at 10 K/ps from 1,900 to 700 K, in a swollen box that it then released, which left it less dense, with wider voids. r²SCAN relaxed the cells to zero pressure, though a cube keeps a shear stress of about 1 GPa, and aged them: it put a vacancy (neutral, and +2) or a proton at each O, or a hydride beside each metal atom, relaxed, undid that and relaxed again, and kept any form that was over 0.04 eV lower with no O–O or metal–metal bond. A wider search can still find lower ones. A sputtered or ALD film isn't made so, and its structure may differ.", "known_errors": "An initial-state shift can have the wrong sign beside a defect: in our first 450 or so defects, r²SCAN's hole added 0.4 to 1.0 eV at a hydroxyl, and took 0.3 to 1.0 eV from a metal with trapped electrons, 0.2 ± 0.1 from a hydride's metal and 0.1 ± 0.2 from an O beside a vacancy. Beside a charged defect that was alone, with no free carriers, the shifts would be roughly 0.2 eV higher for each positive charge and lower for each negative one, which can be 100% of them, and that isn't added. The few drawn atoms leave the zero of the shifts with a hole unsure by about 0.04 eV, or 8% of a shift of 0.5 eV. In five defects' cells, a cutoff of 600 eV or four k-points moved r²SCAN's shifts by at most 0.01 eV, or 2% of their mean size. Between gases, such shifts were within about 5% of those of PySCF with all electrons, though each metal had only two or three gases. No larger cell was tried, and no second code has repeated a film.", "lab_check": "Against hydroxyls' measured O 1s shifts in eight crystalline hydroxides and oxyhydroxides, r²SCAN's were 14% (0.16 eV) off on average, mostly too small, which passes our bar of 25%. LAK's and HSE06's were 12% off. In amorphous InGaZnO₄, ZnGa₂O₄ and ZnAl₂O₄, seven separations of O 1s from a metal's line, less the same in that metal's own oxide, were 92% (0.23 eV) off in r²SCAN, which misses that bar, though the sources themselves scatter by 0.1 to 0.3 eV. The shifts of metal–metal bonds in GaSe and InSe had the right sign and were 33% too small, but are too few for a test. No shift at a vacancy or a hydride was checked.", "series": "XPS shifts: single H atoms in oxygen vacancies in amorphous InGaZnO₄ of low density (5.53 g/cm³)", "cell": {"name": "cell 2, site 166", "atoms_with_no_defect": "In24 Ga24 Zn24 O96", "side_Å": 12.94, "film's_density_g/cm³": 5.53}, "charge": "−1", "hydrogen_is": "H on metal", "metals_about_the_vacant_site_in_the_perfect_film": "In3Ga", "atoms_within_4_Å_of_the_defect_or_described_below,_by_their_numbers_in_this_cell,_xyz_in_Å": "the vacant site: 0.21 3.11 -0.49; H 167: 0.00 0.00 0.00; Zn 55: -0.49 4.31 -0.49; Ga 43: -0.47 -0.16 -1.61; In 18: 1.81 3.02 -1.21; In 2: -0.99 -0.64 1.51; O 140: -0.96 3.64 1.33; In 0: 0.67 2.41 1.66; O 89: 2.11 1.60 0.41; O 126: 0.55 1.17 -2.42; O 121: -0.24 -1.90 -2.00; O 145: -2.16 0.51 -1.67; In 13: 2.72 -0.41 0.57; O 156: -1.75 3.38 -2.55; O 143: -0.45 0.98 2.70; O 104: 1.76 -2.25 0.64; O 165: -1.98 -2.14 0.40; Ga 30: -0.37 2.44 -3.40; O 119: -2.95 0.19 1.25; Zn 65: 1.44 -2.65 -1.19; O 83: 2.59 -1.00 -1.75; O 154: -0.95 6.23 -0.27; O 109: 1.97 -0.38 2.70; O 95: 0.94 3.72 -3.73; O 108: 3.52 4.10 -0.63; O 91: -0.35 -2.25 2.75; In 20: -3.41 -0.95 -0.63; O 139: 1.63 -6.39 -0.60; O 161: 3.15 2.05 -2.69; Ga 32: 0.54 -6.15 0.85; In 16: -3.46 2.24 -1.59; O 158: 1.73 3.41 3.15", "about_this_form": ["A wider search in r²SCAN has since found a lower form at this site and charge.", "Its H is bonded as at charge +1, and metals nearby trap the two further electrons. Except in Ga-rich films with no In, such forms nearly always lie over their site's form at +1 in HSE06, even with the Fermi level at the conduction edge.", "The film doesn't go back once this defect is undone, so its changes include a lasting rearrangement."], "atoms": [{"line": "O 1s of atom 109", "is": "the most changed O within 4 Å", "neighbours_(and_how_many_O_each_metal_has)": "Ga at 1.86 Å (5 O), Zn at 2.08 Å (5 O), In at 2.25 Å (5 O)", "from_the_defect_Å": 3.36, "in_the_perfect_film": "Ga at 1.87 Å (4 O), In at 2.11 Å (5 O), In at 2.24 Å (6 O), In at 2.42 Å (5 O)", "moved_from_there_Å": 2.99, "initial-state_shift_in_r²SCAN_eV": -1.0, "of_which_the_change_from_the_perfect_film_eV": -0.99, "shift_with_the_hole_eV": {"r²SCAN": -1.27, "LAK": -1.28, "HSE06": -1.3}}, {"line": "Ga 2p of atom 43", "is": "the nearest metal to an H on metal", "neighbours": "O at 1.80, 1.82 and 1.86 Å; H at 1.69 Å; nearest metal Ga at 3.15 Å", "from_the_defect_Å": 1.69, "in_the_perfect_film": "O at 1.82, 1.84, 1.87 and 1.87 Å; nearest metal Ga at 3.10 Å", "moved_from_there_Å": 0.2, "initial-state_shift_in_r²SCAN_eV": 0.26, "of_which_the_change_from_the_perfect_film_eV": 0.52, "shift_with_the_hole_eV": {"r²SCAN": 0.07, "LAK": 0.05, "HSE06": 0.07}}, {"line": "In 3d of atom 18", "is": "a metal with a share of the trapped electrons", "neighbours": "O at 2.11, 2.17, 2.21 and 2.54 Å; nearest metal Zn at 2.73 Å", "from_the_defect_Å": 1.75, "in_the_perfect_film": "O at 2.06, 2.07, 2.13, 2.21, 2.33 and 2.46 Å; nearest metal Ga at 3.05 Å", "moved_from_there_Å": 0.36, "s_electrons_gained_in_r²SCAN": 0.13, "initial-state_shift_in_r²SCAN_eV": 0.3, "of_which_the_change_from_the_perfect_film_eV": 0.41, "shift_with_the_hole_eV": {"r²SCAN": -0.18, "LAK": -0.2, "HSE06": -0.23}}], "other_atoms_within_4_Å": {"columns": "the atom (and its neighbours), its distance from the defect in Å, its initial-state shift in r²SCAN, and the change in that from the perfect film, in eV", "rows": ["Zn 55 (2 O, was 3 O) 1.39 1.10 0.45", "In 2 (4 O and 1 H, was 5 O) 1.92 0.30 0.55", "O 140 (InGaZn, was InGaZn2) 2.23 0.17 0.30", "In 0 (4 O, was 6 O) 2.31 0.50 0.53", "O 89 (In3, was In4) 2.58 0.12 0.28", "O 126 (In2Ga2) 2.74 0.57 0.21", "O 121 (InGaZn) 2.77 -0.43 0.10", "O 145 (In2Ga) 2.78 -0.16 0.07", "In 13 (5 O) 2.81 0.06 -0.06", "O 156 (InGa2) 2.86 0.87 0.28", "O 143 (In3Zn) 2.91 0.23 0.26", "O 104 (InGaZn) 2.93 -0.68 -0.25", "O 165 (In3) 2.94 -0.53 -0.13", "Ga 30 (4 O) 3.04 0.60 0.06", "O 119 (In3Zn) 3.21 -0.35 -0.01", "Zn 65 (4 O) 3.24 -0.26 -0.21", "O 83 (In2Zn2) 3.28 -0.54 -0.19", "O 154 (GaZn3) 3.34 0.43 -0.18", "O 95 (InGaZn, was In2GaZn) 3.38 0.26 -0.24", "O 108 (In2Zn) 3.45 -0.48 0.02", "O 91 (In2GaZn) 3.57 0.29 -0.04", "In 20 (6 O) 3.59 -0.27 -0.03", "O 139 (GaZn2) 3.72 -0.24 -0.18", "O 161 (In2GaZn) 3.81 0.36 0.14", "Ga 32 (4 O) 3.93 -0.03 -0.34", "In 16 (5 O) 3.93 0.30 0.03", "O 158 (InGaZn) 3.95 0.20 0.32"]}, "initial-state_shifts_in_r²SCAN_of_the_cell's_95_O": {"mean_change_from_the_perfect_film_of_the_19_within_4_Å_eV": -0.01, "greatest_eV": {"here": 0.87, "at_the_same_sites_in_the_perfect_film": 0.8}, "number_over_+0.8_eV": {"here": 1, "at_the_same_sites_in_the_perfect_film": 1}}, "rough_addition_to_the_shifts_beside_the_defect_if_it_were_alone,_with_no_background_or_free_carriers,_as_a_point_charge_in_the_film's_calculated_static_permittivity_eV": -0.24, "mean_seconds_for_one_hole_on_16_vCPUs,_with_the_last_two_starting_from_r²SCAN's_orbitals": {"the start in PBEsol": 239, "r²SCAN": 467, "LAK": 534, "HSE06": 2698}, "run_times": ["r²SCAN ground state, with core levels and field gradients, in VASP, 2 runs (168 atoms): 434 to 1,280 s each on 16 vCPUs (Intel Xeon).", "single points with a core hole in r²SCAN, then LAK, then HSE06, in VASP, 3 runs (168 atoms): 2,996 to 5,138 s each on 16 vCPUs (AMD EPYC, Intel Xeon).", "LAK ground state, with core levels and field gradients, in VASP (168 atoms): 654 s on 16 vCPUs (Intel Xeon).", "HSE06 ground state, with core levels and field gradients, in VASP (168 atoms): 3,916 s on 16 vCPUs (AMD EPYC)."]}